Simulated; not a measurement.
{"material": "amorphous La₀.₉Ga₀.₁O₁.₅ on GaN", "family": "amorphous insulators on GaN and silicon carbide", "design": {"channel": "GaN", "host": "La", "guest": "Ga", "share": 0.1, "nitrogen": 0}, "what": "one periodic stack of amorphous La₀.₉Ga₀.₁O₁.₅ and GaN(0001), with two interfaces", "formula": "Ga124La36H18N120O69", "method": "Quenched from the melt with the learned potential PET-MAD, and partly relaxed in r²SCAN with the channel's inner planes held. The barriers use this stack's line-up, HSE06 edges for the channel, and dielectric-dependent PBE0 edges for the vibrating glass. The channel is two mirrored halves, whose backs are capped with hydrogen and face each other across a gap.", "check_against_measurements": {"summary": "Barriers for holes were compared with 18 photoemission values from three groups, mostly of simple oxides on GaN. A change of insulator within one group's values was 0.63 eV off, against 1.03 eV for predicting no change, but among the metal oxides alone it was hardly better than predicting no change. Barriers for electrons failed the same check (1.6 eV off, no better than no change), and oxynitrides, the interface's own dipole and the other properties are unchecked.", "properties": {"barrier for holes": {"bar": "missed, with an error in a change of 0.63 eV, where 0.5 was allowed and predicting no change gives 1.03", "least_change_taken_as_resolved": "0.65 eV"}}, "failed": {"barrier for electrons": "an error in a change of 1.63 eV, against a bar of 0.50 and 1.60 for predicting no change"}}, "known_limit": "Against 12 measured cases on GaN and SiC, ten of this method's conduction edges were within about 0.8 eV, as often high as low. MgO's was about 3 eV too low, and that of an oxide of Al and Ti 1.5 eV too high. So a change in the barrier for electrons between insulators was no better than predicting none.", "caveats": ["By our own rule, a cell is partly crystallised if its cations' strongest Bragg peak is over half a perfect crystal's. Glassy ones have 0.15 to 0.4 of it, and some lie between.", "The hybrid's gaps of these glasses can miss those of real films by about 2 eV either way. Silica's is 9.9 eV against a measured 8.9 (Afanas'ev and Stesmans, 2000), and MgO's barriers on GaN are 2.3 eV for holes and 0.1 for electrons, against a measured 1.2 and 2.8 (Supardan and colleagues, 2019)."], "against_photoemission": "This very pair wasn't compared. In the check's La₂O₃ on GaN, the barrier for holes is 0.97 eV below one group's measured value. This design may miss by another amount.", "quench_ps": 13.8, "partly_crystallised": false, "strongest_bragg_peak_of_the_cations": 0.344, "barriers_ev": {"electrons": 1.508, "holes": 0.547}, "r2scan_gap_at_one_k_point_ev": 2.115, "largest_force_left_ev_angstrom": 0.368, "structure_from_learned_potential": {"lattice_angstrom": [[9.567, 5.524, 0.0], [-9.567, 5.524, 0.0], [0.0, 0.0, 48.314]], "sites_fractional": [["Ga", 0.9957, 0.4883, 0.5823], ["Ga", 0.1643, 0.8341, 0.5846], ["Ga", 0.0055, 0.0102, 0.5794], ["Ga", 0.1698, 0.3329, 0.5711], ["Ga", 0.3317, 0.6688, 0.5791], ["Ga", 0.338, 0.1686, 0.5838], ["Ga", 0.5005, 0.4999, 0.5833], ["Ga", 0.6707, 0.8336, 0.5819], ["Ga", 0.5041, 0.9945, 0.5797], ["Ga", 0.6661, 0.3289, 0.5825], ["Ga", 0.8319, 0.6595, 0.5822], ["Ga", 0.8333, 0.1649, 0.568], ["N", 0.1593, 0.6639, 0.5686], ["N", 0.3348, 0.999, 0.5695], ["N", 0.1759, 0.1689, 0.566], ["N", 0.3359, 0.5016, 0.5671], ["N", 0.5036, 0.8294, 0.5664], ["N", 0.5012, 0.3338, 0.5687], ["N", 0.6668, 0.6647, 0.5685], ["N", 0.8337, 0.9975, 0.5655], ["N", 0.6663, 0.1664, 0.5658], ["N", 0.8332, 0.4939, 0.5682], ["N", 0.9983, 0.8353, 0.5693], ["N", 0.0026, 0.3314, 0.5644], ["Ga", 0.1651, 0.6672, 0.5278], ["Ga", 0.3323, 0.9994, 0.5282], ["Ga", 0.1685, 0.1644, 0.5256], ["Ga", 0.3375, 0.5034, 0.526], ["Ga", 0.5013, 0.8333, 0.5266], ["Ga", 0.4996, 0.3335, 0.5281], ["Ga", 0.6668, 0.666, 0.5279], ["Ga", 0.8327, 0.9954, 0.5251], ["Ga", 0.6625, 0.1671, 0.5253], ["Ga", 0.8329, 0.4992, 0.5277], ["Ga", 0.9999, 0.8321, 0.5281], ["Ga", 0.0015, 0.3366, 0.5239], ["N", 0.0, 0.5, 0.5137], ["N", 0.1667, 0.8333, 0.5137], ["N", 0.0, 0.0, 0.5137], ["N", 0.1667, 0.3333, 0.5137], ["N", 0.3333, 0.6667, 0.5137], ["N", 0.3333, 0.1667, 0.5137], ["N", 0.5, 0.5, 0.5137], ["N", 0.6667, 0.8333, 0.5137], ["N", 0.5, 0.0, 0.5137], ["N", 0.6667, 0.3333, 0.5137], ["N", 0.8333, 0.6667, 0.5137], ["N", 0.8333, 0.1667, 0.5137], ["Ga", 0.0, 0.5, 0.4732], ["Ga", 0.1667, 0.8333, 0.4732], ["Ga", 0.0, 0.0, 0.4732], ["Ga", 0.1667, 0.3333, 0.4732], ["Ga", 0.3333, 0.6667, 0.4732], ["Ga", 0.3333, 0.1667, 0.4732], ["Ga", 0.5, 0.5, 0.4732], ["Ga", 0.6667, 0.8333, 0.4732], ["Ga", 0.5, 0.0, 0.4732], ["Ga", 0.6667, 0.3333, 0.4732], ["Ga", 0.8333, 0.6667, 0.4732], ["Ga", 0.8333, 0.1667, 0.4732], ["N", 0.1667, 0.6667, 0.46], ["N", 0.3333, 1.0, 0.46], ["N", 0.1667, 0.1667, 0.46], ["N", 0.3333, 0.5, 0.46], ["N", 0.5, 0.8333, 0.46], ["N", 0.5, 0.3333, 0.46], ["N", 0.6667, 0.6667, 0.46], ["N", 0.8333, 1.0, 0.46], ["N", 0.6667, 0.1667, 0.46], ["N", 0.8333, 0.5, 0.46], ["N", 0.0, 0.8333, 0.46], ["N", 1.0, 0.3333, 0.46], ["Ga", 0.1667, 0.6667, 0.4195], ["Ga", 0.3333, 1.0, 0.4195], ["Ga", 0.1667, 0.1667, 0.4195], ["Ga", 0.3333, 0.5, 0.4195], ["Ga", 0.5, 0.8333, 0.4195], ["Ga", 0.5, 0.3333, 0.4195], ["Ga", 0.6667, 0.6667, 0.4195], ["Ga", 0.8333, 1.0, 0.4195], ["Ga", 0.6667, 0.1667, 0.4195], ["Ga", 0.8333, 0.5, 0.4195], ["Ga", 0.0, 0.8333, 0.4195], ["Ga", 1.0, 0.3333, 0.4195], ["N", 0.0, 0.5, 0.4062], ["N", 0.1667, 0.8333, 0.4062], ["N", 0.0, 0.0, 0.4062], ["N", 0.1667, 0.3333, 0.4062], ["N", 0.3333, 0.6667, 0.4062], ["N", 0.3333, 0.1667, 0.4062], ["N", 0.5, 0.5, 0.4062], ["N", 0.6667, 0.8333, 0.4062], ["N", 0.5, 0.0, 0.4062], ["N", 0.6667, 0.3333, 0.4062], ["N", 0.8333, 0.6667, 0.4062], ["N", 0.8333, 0.1667, 0.4062], ["Ga", 0.0, 0.5, 0.3657], ["Ga", 0.1667, 0.8333, 0.3657], ["Ga", 0.0, 0.0, 0.3657], ["Ga", 0.1667, 0.3333, 0.3657], ["Ga", 0.3333, 0.6667, 0.3657], ["Ga", 0.3333, 0.1667, 0.3657], ["Ga", 0.5, 0.5, 0.3657], ["Ga", 0.6667, 0.8333, 0.3657], ["Ga", 0.5, 0.0, 0.3657], ["Ga", 0.6667, 0.3333, 0.3657], ["Ga", 0.8333, 0.6667, 0.3657], ["Ga", 0.8333, 0.1667, 0.3657], ["N", 0.1667, 0.6667, 0.3525], ["N", 0.3333, 1.0, 0.3525], ["N", 0.1667, 0.1667, 0.3525], ["N", 0.3333, 0.5, 0.3525], ["N", 0.5, 0.8333, 0.3525], ["N", 0.5, 0.3333, 0.3525], ["N", 0.6667, 0.6667, 0.3525], ["N", 0.8333, 1.0, 0.3525], ["N", 0.6667, 0.1667, 0.3525], ["N", 0.8333, 0.5, 0.3525], ["N", 0.0, 0.8333, 0.3525], ["N", 1.0, 0.3333, 0.3525], ["H", 0.3333, 1.0, 0.3313], ["H", 0.1667, 0.1667, 0.3313], ["H", 0.3333, 0.5, 0.3313], ["H", 0.5, 0.8333, 0.3313], ["H", 0.6667, 0.6667, 0.3313], ["H", 0.6667, 0.1667, 0.3313], ["H", 0.8333, 0.5, 0.3313], ["H", 0.0, 0.8333, 0.3313], ["H", 1.0, 0.3333, 0.3313], ["Ga", 0.0064, 0.5105, 0.9974], ["Ga", 0.1711, 0.8352, 0.0084], ["Ga", 0.9957, 0.0002, 0.9996], ["Ga", 0.1696, 0.3363, 0.9959], ["Ga", 0.3397, 0.6698, 0.0015], ["Ga", 0.3321, 0.1666, 0.0003], ["Ga", 0.503, 0.4927, 0.0003], ["Ga", 0.6616, 0.8248, 0.0005], ["Ga", 0.5039, 0.0026, 0.9935], ["Ga", 0.6816, 0.3415, 0.0003], ["Ga", 0.8337, 0.6667, 0.0103], ["Ga", 0.8354, 0.1689, 0.9994], ["N", 0.1705, 0.6681, 0.0143], ["N", 0.3387, 0.0016, 0.0126], ["N", 0.1638, 0.1673, 0.0124], ["N", 0.3372, 0.499, 0.0126], ["N", 0.5033, 0.8407, 0.0128], ["N", 0.5051, 0.3284, 0.0136], ["N", 0.6651, 0.6618, 0.0152], ["N", 0.8293, 0.9969, 0.0131], ["N", 0.6665, 0.1663, 0.0118], ["N", 0.8439, 0.5056, 0.0153], ["N", 0.0028, 0.8357, 0.0142], ["N", 0.0039, 0.3409, 0.0113], ["Ga", 0.1666, 0.6639, 0.0548], ["Ga", 0.3382, 0.0034, 0.054], ["Ga", 0.1665, 0.1681, 0.053], ["Ga", 0.3329, 0.4986, 0.0532], ["Ga", 0.5006, 0.8359, 0.0531], ["Ga", 0.5011, 0.3329, 0.0537], ["Ga", 0.6633, 0.6661, 0.0555], ["Ga", 0.8324, 0.0, 0.0535], ["Ga", 0.666, 0.1653, 0.0526], ["Ga", 0.8345, 0.4973, 0.0554], ["Ga", 0.0012, 0.8362, 0.056], ["Ga", 0.0011, 0.3342, 0.0524], ["N", 0.0, 0.5, 0.067], ["N", 0.1667, 0.8333, 0.067], ["N", 0.0, 0.0, 0.067], ["N", 0.1667, 0.3333, 0.067], ["N", 0.3333, 0.6667, 0.067], ["N", 0.3333, 0.1667, 0.067], ["N", 0.5, 0.5, 0.067], ["N", 0.6667, 0.8333, 0.067], ["N", 0.5, 0.0, 0.067], ["N", 0.6667, 0.3333, 0.067], ["N", 0.8333, 0.6667, 0.067], ["N", 0.8333, 0.1667, 0.067], ["Ga", 0.0, 0.5, 0.1075], ["Ga", 0.1667, 0.8333, 0.1075], ["Ga", 0.0, 0.0, 0.1075], ["Ga", 0.1667, 0.3333, 0.1075], ["Ga", 0.3333, 0.6667, 0.1075], ["Ga", 0.3333, 0.1667, 0.1075], ["Ga", 0.5, 0.5, 0.1075], ["Ga", 0.6667, 0.8333, 0.1075], ["Ga", 0.5, 0.0, 0.1075], ["Ga", 0.6667, 0.3333, 0.1075], ["Ga", 0.8333, 0.6667, 0.1075], ["Ga", 0.8333, 0.1667, 0.1075], ["N", 0.1667, 0.6667, 0.1208], ["N", 0.3333, 1.0, 0.1208], ["N", 0.1667, 0.1667, 0.1208], ["N", 0.3333, 0.5, 0.1208], ["N", 0.5, 0.8333, 0.1208], ["N", 0.5, 0.3333, 0.1208], ["N", 0.6667, 0.6667, 0.1208], ["N", 0.8333, 1.0, 0.1208], ["N", 0.6667, 0.1667, 0.1208], ["N", 0.8333, 0.5, 0.1208], ["N", 0.0, 0.8333, 0.1208], ["N", 1.0, 0.3333, 0.1208], ["Ga", 0.1667, 0.6667, 0.1613], ["Ga", 0.3333, 1.0, 0.1613], ["Ga", 0.1667, 0.1667, 0.1613], ["Ga", 0.3333, 0.5, 0.1613], ["Ga", 0.5, 0.8333, 0.1613], ["Ga", 0.5, 0.3333, 0.1613], ["Ga", 0.6667, 0.6667, 0.1613], ["Ga", 0.8333, 1.0, 0.1613], ["Ga", 0.6667, 0.1667, 0.1613], ["Ga", 0.8333, 0.5, 0.1613], ["Ga", 0.0, 0.8333, 0.1613], ["Ga", 1.0, 0.3333, 0.1613], ["N", 0.0, 0.5, 0.1745], ["N", 0.1667, 0.8333, 0.1745], ["N", 0.0, 0.0, 0.1745], ["N", 0.1667, 0.3333, 0.1745], ["N", 0.3333, 0.6667, 0.1745], ["N", 0.3333, 0.1667, 0.1745], ["N", 0.5, 0.5, 0.1745], ["N", 0.6667, 0.8333, 0.1745], ["N", 0.5, 0.0, 0.1745], ["N", 0.6667, 0.3333, 0.1745], ["N", 0.8333, 0.6667, 0.1745], ["N", 0.8333, 0.1667, 0.1745], ["Ga", 0.0, 0.5, 0.215], ["Ga", 0.1667, 0.8333, 0.215], ["Ga", 0.0, 0.0, 0.215], ["Ga", 0.1667, 0.3333, 0.215], ["Ga", 0.3333, 0.6667, 0.215], ["Ga", 0.3333, 0.1667, 0.215], ["Ga", 0.5, 0.5, 0.215], ["Ga", 0.6667, 0.8333, 0.215], ["Ga", 0.5, 0.0, 0.215], ["Ga", 0.6667, 0.3333, 0.215], ["Ga", 0.8333, 0.6667, 0.215], ["Ga", 0.8333, 0.1667, 0.215], ["N", 0.1667, 0.6667, 0.2283], ["N", 0.3333, 1.0, 0.2283], ["N", 0.1667, 0.1667, 0.2283], ["N", 0.3333, 0.5, 0.2283], ["N", 0.5, 0.8333, 0.2283], ["N", 0.5, 0.3333, 0.2283], ["N", 0.6667, 0.6667, 0.2283], ["N", 0.8333, 1.0, 0.2283], ["N", 0.6667, 0.1667, 0.2283], ["N", 0.8333, 0.5, 0.2283], ["N", 0.0, 0.8333, 0.2283], ["N", 1.0, 0.3333, 0.2283], ["H", 0.3333, 1.0, 0.2494], ["H", 0.1667, 0.1667, 0.2494], ["H", 0.3333, 0.5, 0.2494], ["H", 0.5, 0.8333, 0.2494], ["H", 0.6667, 0.6667, 0.2494], ["H", 0.6667, 0.1667, 0.2494], ["H", 0.8333, 0.5, 0.2494], ["H", 0.0, 0.8333, 0.2494], ["H", 1.0, 0.3333, 0.2494], ["O", 0.1733, 0.3442, 0.9581], ["O", 0.9642, 0.9563, 0.963], ["La", 0.8964, 0.2684, 0.7654], ["Ga", 0.1091, 0.3513, 0.8261], ["La", 0.4923, 0.7103, 0.6478], ["La", 0.5959, 0.8885, 0.7577], ["O", 0.1286, 0.5262, 0.8216], ["O", 0.5059, 0.6304, 0.7777], ["La", 0.7414, 0.4114, 0.8746], ["La", 0.3287, 0.1418, 0.7162], ["La", 0.4356, 0.0518, 0.6466], ["O", 0.3674, 0.8232, 0.6712], ["O", 0.7311, 0.2302, 0.9028], ["O", 0.1234, 0.807, 0.8229], ["O", 0.94, 0.2882, 0.7144], ["O", 0.8125, 0.6473, 0.8497], ["O", 0.2152, 0.5409, 0.913], ["O", 0.7553, 0.5507, 0.7081], ["O", 0.1041, 0.8491, 0.9235], ["La", 0.5463, 0.5616, 0.8218], ["La", 0.5243, 0.0231, 0.9009], ["O", 0.2317, 0.8864, 0.7212], ["O", 0.3283, 0.1753, 0.622], ["Ga", 0.7566, 0.716, 0.6989], ["La", 0.676, 0.7358, 0.8784], ["La", 0.1378, 0.6266, 0.644], ["O", 0.9369, 0.0854, 0.6641], ["O", 0.5133, 0.467, 0.9631], ["O", 0.3378, 0.1013, 0.799], ["O", 0.0285, 0.568, 0.9602], ["O", 0.3689, 0.8381, 0.7828], ["O", 0.2947, 0.3931, 0.8182], ["La", 0.2749, 0.5819, 0.868], ["La", 0.2243, 0.7381, 0.9327], ["La", 0.8549, 0.6356, 0.9369], ["O", 0.1543, 0.8353, 0.6227], ["O", 0.9946, 0.205, 0.8038], ["O", 0.158, 0.3814, 0.7569], ["La", 0.7958, 0.1268, 0.6334], ["Ga", 0.3648, 0.8379, 0.7096], ["O", 0.3216, 0.152, 0.9628], ["O", 0.3388, 0.6809, 0.9642], ["O", 0.2805, 0.8055, 0.878], ["O", 0.7117, 0.3106, 0.7537], ["O", 0.9502, 0.5806, 0.8981], ["La", 0.9135, 0.8614, 0.6415], ["La", 0.5374, 0.2853, 0.9409], ["O", 0.8125, 0.0589, 0.7457], ["O", 0.9462, 0.8412, 0.6916], ["La", 0.77, 0.9576, 0.938], ["O", 0.8431, 0.1666, 0.9618], ["O", 0.5548, 0.8107, 0.9071], ["O", 0.4653, 0.7279, 0.8365], ["La", 0.0047, 0.6787, 0.7189], ["La", 0.5853, 0.2525, 0.7972], ["O", 0.0151, 0.0719, 0.6149], ["La", 0.1958, 0.2594, 0.6464], ["O", 0.8244, 0.6389, 0.6202], ["O", 0.638, 0.7693, 0.9642], ["O", 0.6936, 0.5185, 0.7911], ["La", 0.0479, 0.8053, 0.8744], ["La", 0.3484, 0.2661, 0.8653], ["La", 0.2151, 0.2235, 0.7804], ["O", 0.9804, 0.1424, 0.9137], ["La", 0.1432, 0.0734, 0.9324], ["O", 0.6792, 0.6857, 0.6649], ["O", 0.1253, 0.0469, 0.7475], ["O", 0.6602, 0.4948, 0.9094], ["La", 0.6962, 0.2217, 0.7081], ["La", 0.9276, 0.5854, 0.8112], ["O", 0.6647, 0.1075, 0.6669], ["O", 0.6684, 0.0794, 0.793], ["O", 0.6907, 0.7648, 0.7284], ["O", 0.4175, 0.1699, 0.8993], ["La", 0.1783, 0.4509, 0.7079], ["O", 0.3368, 0.6799, 0.729], ["O", 0.498, 0.0121, 0.9549], ["O", 0.8236, 0.9768, 0.862], ["O", 0.5507, 0.9978, 0.616], ["O", 0.0698, 0.5751, 0.6896], ["O", 0.5227, 0.9975, 0.7235], ["O", 0.1256, 0.054, 0.8761], ["La", 0.1966, 0.8939, 0.7751], ["O", 0.3309, 0.6745, 0.6162], ["O", 0.5586, 0.0676, 0.8526], ["O", 0.9919, 0.4246, 0.6177], ["O", 0.8054, 0.3496, 0.8253], ["La", 0.9866, 0.3486, 0.9327], ["O", 0.4133, 0.3066, 0.7509], ["La", 0.6385, 0.4562, 0.6478], ["La", 0.4298, 0.5794, 0.9377], ["La", 0.6094, 0.5262, 0.7491], ["O", 0.7396, 0.3952, 0.9641], ["O", 0.5403, 0.3542, 0.8386], ["La", 0.2795, 0.5986, 0.7794], ["O", 0.4884, 0.5011, 0.6214], ["O", 0.8409, 0.8085, 0.9096], ["O", 0.5048, 0.2402, 0.6814], ["O", 0.0443, 0.6447, 0.7666], ["O", 0.4357, 0.5081, 0.8745], ["O", 0.0717, 0.2908, 0.8622], ["O", 0.7094, 0.8639, 0.6194], ["Ga", 0.9912, 0.1065, 0.8772], ["La", 0.3774, 0.8848, 0.8318], ["O", 0.2597, 0.4857, 0.662], ["La", 0.7758, 0.1226, 0.8348], ["La", 0.9586, 0.0598, 0.7116], ["O", 0.6513, 0.2968, 0.6197], ["O", 0.1977, 0.2227, 0.6936]]}, "structure_after_r2scan": {"lattice_angstrom": [[9.567, 5.524, 0.0], [-9.567, 5.524, 0.0], [0.0, 0.0, 48.314]], "sites_fractional": [["Ga", 0.9954, 0.4902, 0.5821], ["Ga", 0.167, 0.8364, 0.5843], ["Ga", 0.0072, 0.0149, 0.582], ["Ga", 0.1681, 0.3325, 0.5728], ["Ga", 0.3317, 0.6684, 0.5794], ["Ga", 0.339, 0.1676, 0.5817], ["Ga", 0.499, 0.4974, 0.5836], ["Ga", 0.6683, 0.8321, 0.5817], ["Ga", 0.5049, 0.9953, 0.5807], ["Ga", 0.6675, 0.3323, 0.5814], ["Ga", 0.8338, 0.6627, 0.5833], ["Ga", 0.8342, 0.165, 0.5699], ["N", 0.1601, 0.6648, 0.5684], ["N", 0.3369, 0.9986, 0.5685], ["N", 0.174, 0.169, 0.5661], ["N", 0.3351, 0.5006, 0.5673], ["N", 0.5028, 0.8305, 0.5666], ["N", 0.5018, 0.3348, 0.5677], ["N", 0.6661, 0.6633, 0.5688], ["N", 0.8348, 0.998, 0.5662], ["N", 0.6674, 0.1664, 0.566], ["N", 0.8348, 0.4983, 0.5678], ["N", 0.0001, 0.8394, 0.57], ["N", 0.002, 0.3319, 0.5647], ["Ga", 0.1651, 0.6673, 0.528], ["Ga", 0.333, 0.999, 0.5281], ["Ga", 0.1678, 0.1646, 0.526], ["Ga", 0.3368, 0.5026, 0.5265], ["Ga", 0.5011, 0.8335, 0.5269], ["Ga", 0.4999, 0.334, 0.5278], ["Ga", 0.6667, 0.6655, 0.5283], ["Ga", 0.8333, 0.996, 0.5259], ["Ga", 0.6632, 0.1669, 0.5258], ["Ga", 0.8334, 0.5004, 0.5278], ["Ga", 1.0, 0.8332, 0.5288], ["Ga", 0.0013, 0.3362, 0.5245], ["N", 0.0, 0.5, 0.5137], ["N", 0.1667, 0.8333, 0.5137], ["N", 0.0, 0.0, 0.5137], ["N", 0.1667, 0.3333, 0.5137], ["N", 0.3333, 0.6667, 0.5137], ["N", 0.3333, 0.1667, 0.5137], ["N", 0.5, 0.5, 0.5137], ["N", 0.6667, 0.8333, 0.5137], ["N", 0.5, 0.0, 0.5137], ["N", 0.6667, 0.3333, 0.5137], ["N", 0.8333, 0.6667, 0.5137], ["N", 0.8333, 0.1667, 0.5137], ["Ga", 0.0, 0.5, 0.4732], ["Ga", 0.1667, 0.8333, 0.4732], ["Ga", 0.0, 0.0, 0.4732], ["Ga", 0.1667, 0.3333, 0.4732], ["Ga", 0.3333, 0.6667, 0.4732], ["Ga", 0.3333, 0.1667, 0.4732], ["Ga", 0.5, 0.5, 0.4732], ["Ga", 0.6667, 0.8333, 0.4732], ["Ga", 0.5, 0.0, 0.4732], ["Ga", 0.6667, 0.3333, 0.4732], ["Ga", 0.8333, 0.6667, 0.4732], ["Ga", 0.8333, 0.1667, 0.4732], ["N", 0.1667, 0.6667, 0.46], ["N", 0.3333, 1.0, 0.46], ["N", 0.1667, 0.1667, 0.46], ["N", 0.3333, 0.5, 0.46], ["N", 0.5, 0.8333, 0.46], ["N", 0.5, 0.3333, 0.46], ["N", 0.6667, 0.6667, 0.46], ["N", 0.8333, 1.0, 0.46], ["N", 0.6667, 0.1667, 0.46], ["N", 0.8333, 0.5, 0.46], ["N", 0.0, 0.8333, 0.46], ["N", 1.0, 0.3333, 0.46], ["Ga", 0.1667, 0.6667, 0.4195], ["Ga", 0.3333, 1.0, 0.4195], ["Ga", 0.1667, 0.1667, 0.4195], ["Ga", 0.3333, 0.5, 0.4195], ["Ga", 0.5, 0.8333, 0.4195], ["Ga", 0.5, 0.3333, 0.4195], ["Ga", 0.6667, 0.6667, 0.4195], ["Ga", 0.8333, 1.0, 0.4195], ["Ga", 0.6667, 0.1667, 0.4195], ["Ga", 0.8333, 0.5, 0.4195], ["Ga", 0.0, 0.8333, 0.4195], ["Ga", 1.0, 0.3333, 0.4195], ["N", 0.0, 0.5, 0.4062], ["N", 0.1667, 0.8333, 0.4062], ["N", 0.0, 0.0, 0.4062], ["N", 0.1667, 0.3333, 0.4062], ["N", 0.3333, 0.6667, 0.4062], ["N", 0.3333, 0.1667, 0.4062], ["N", 0.5, 0.5, 0.4062], ["N", 0.6667, 0.8333, 0.4062], ["N", 0.5, 0.0, 0.4062], ["N", 0.6667, 0.3333, 0.4062], ["N", 0.8333, 0.6667, 0.4062], ["N", 0.8333, 0.1667, 0.4062], ["Ga", 0.0, 0.5, 0.3657], ["Ga", 0.1667, 0.8333, 0.3657], ["Ga", 0.0, 0.0, 0.3657], ["Ga", 0.1667, 0.3333, 0.3657], ["Ga", 0.3333, 0.6667, 0.3657], ["Ga", 0.3333, 0.1667, 0.3657], ["Ga", 0.5, 0.5, 0.3657], ["Ga", 0.6667, 0.8333, 0.3657], ["Ga", 0.5, 0.0, 0.3657], ["Ga", 0.6667, 0.3333, 0.3657], ["Ga", 0.8333, 0.6667, 0.3657], ["Ga", 0.8333, 0.1667, 0.3657], ["N", 0.1667, 0.6667, 0.3525], ["N", 0.3333, 1.0, 0.3525], ["N", 0.1667, 0.1667, 0.3525], ["N", 0.3333, 0.5, 0.3525], ["N", 0.5, 0.8333, 0.3525], ["N", 0.5, 0.3333, 0.3525], ["N", 0.6667, 0.6667, 0.3525], ["N", 0.8333, 1.0, 0.3525], ["N", 0.6667, 0.1667, 0.3525], ["N", 0.8333, 0.5, 0.3525], ["N", 0.0, 0.8333, 0.3525], ["N", 1.0, 0.3333, 0.3525], ["H", 0.3333, 1.0, 0.3313], ["H", 0.1667, 0.1667, 0.3313], ["H", 0.3333, 0.5, 0.3313], ["H", 0.5, 0.8333, 0.3313], ["H", 0.6667, 0.6667, 0.3313], ["H", 0.6667, 0.1667, 0.3313], ["H", 0.8333, 0.5, 0.3313], ["H", 0.0, 0.8333, 0.3313], ["H", 1.0, 0.3333, 0.3313], ["Ga", 0.0071, 0.5133, 0.9981], ["Ga", 0.1687, 0.8348, 0.0082], ["Ga", 0.9946, 0.001, 0.9988], ["Ga", 0.1678, 0.336, 0.9965], ["Ga", 0.3406, 0.6684, 0.0015], ["Ga", 0.3302, 0.1661, 0.9999], ["Ga", 0.4969, 0.4924, 0.9999], ["Ga", 0.6631, 0.8254, 0.9992], ["Ga", 0.5003, 0.0011, 0.9941], ["Ga", 0.6798, 0.3467, 0.0005], ["Ga", 0.8305, 0.6616, 0.0082], ["Ga", 0.8338, 0.172, 0.9991], ["N", 0.1727, 0.6701, 0.0145], ["N", 0.3363, 0.0013, 0.0131], ["N", 0.1625, 0.1667, 0.0126], ["N", 0.3334, 0.4977, 0.0135], ["N", 0.5047, 0.84, 0.0128], ["N", 0.5019, 0.3297, 0.0136], ["N", 0.6635, 0.6608, 0.0144], ["N", 0.8285, 0.9993, 0.0127], ["N", 0.6641, 0.1692, 0.0116], ["N", 0.8451, 0.5051, 0.0163], ["N", 0.9989, 0.8338, 0.0136], ["N", 0.0029, 0.3419, 0.0117], ["Ga", 0.167, 0.6643, 0.0547], ["Ga", 0.3378, 0.0033, 0.0538], ["Ga", 0.1662, 0.1679, 0.0528], ["Ga", 0.3323, 0.4983, 0.0533], ["Ga", 0.5011, 0.8359, 0.0528], ["Ga", 0.5005, 0.3329, 0.0534], ["Ga", 0.6635, 0.666, 0.0547], ["Ga", 0.8321, 0.0004, 0.0529], ["Ga", 0.6656, 0.1659, 0.0522], ["Ga", 0.8348, 0.498, 0.0555], ["Ga", 0.9999, 0.8355, 0.0552], ["Ga", 0.001, 0.3344, 0.0523], ["N", 0.0, 0.5, 0.067], ["N", 0.1667, 0.8333, 0.067], ["N", 0.0, 0.0, 0.067], ["N", 0.1667, 0.3333, 0.067], ["N", 0.3333, 0.6667, 0.067], ["N", 0.3333, 0.1667, 0.067], ["N", 0.5, 0.5, 0.067], ["N", 0.6667, 0.8333, 0.067], ["N", 0.5, 0.0, 0.067], ["N", 0.6667, 0.3333, 0.067], ["N", 0.8333, 0.6667, 0.067], ["N", 0.8333, 0.1667, 0.067], ["Ga", 0.0, 0.5, 0.1075], ["Ga", 0.1667, 0.8333, 0.1075], ["Ga", 0.0, 0.0, 0.1075], ["Ga", 0.1667, 0.3333, 0.1075], ["Ga", 0.3333, 0.6667, 0.1075], ["Ga", 0.3333, 0.1667, 0.1075], ["Ga", 0.5, 0.5, 0.1075], ["Ga", 0.6667, 0.8333, 0.1075], ["Ga", 0.5, 0.0, 0.1075], ["Ga", 0.6667, 0.3333, 0.1075], ["Ga", 0.8333, 0.6667, 0.1075], ["Ga", 0.8333, 0.1667, 0.1075], ["N", 0.1667, 0.6667, 0.1208], ["N", 0.3333, 1.0, 0.1208], ["N", 0.1667, 0.1667, 0.1208], ["N", 0.3333, 0.5, 0.1208], ["N", 0.5, 0.8333, 0.1208], ["N", 0.5, 0.3333, 0.1208], ["N", 0.6667, 0.6667, 0.1208], ["N", 0.8333, 1.0, 0.1208], ["N", 0.6667, 0.1667, 0.1208], ["N", 0.8333, 0.5, 0.1208], ["N", 0.0, 0.8333, 0.1208], ["N", 1.0, 0.3333, 0.1208], ["Ga", 0.1667, 0.6667, 0.1613], ["Ga", 0.3333, 1.0, 0.1613], ["Ga", 0.1667, 0.1667, 0.1613], ["Ga", 0.3333, 0.5, 0.1613], ["Ga", 0.5, 0.8333, 0.1613], ["Ga", 0.5, 0.3333, 0.1613], ["Ga", 0.6667, 0.6667, 0.1613], ["Ga", 0.8333, 1.0, 0.1613], ["Ga", 0.6667, 0.1667, 0.1613], ["Ga", 0.8333, 0.5, 0.1613], ["Ga", 0.0, 0.8333, 0.1613], ["Ga", 1.0, 0.3333, 0.1613], ["N", 0.0, 0.5, 0.1745], ["N", 0.1667, 0.8333, 0.1745], ["N", 0.0, 0.0, 0.1745], ["N", 0.1667, 0.3333, 0.1745], ["N", 0.3333, 0.6667, 0.1745], ["N", 0.3333, 0.1667, 0.1745], ["N", 0.5, 0.5, 0.1745], ["N", 0.6667, 0.8333, 0.1745], ["N", 0.5, 0.0, 0.1745], ["N", 0.6667, 0.3333, 0.1745], ["N", 0.8333, 0.6667, 0.1745], ["N", 0.8333, 0.1667, 0.1745], ["Ga", 0.0, 0.5, 0.215], ["Ga", 0.1667, 0.8333, 0.215], ["Ga", 0.0, 0.0, 0.215], ["Ga", 0.1667, 0.3333, 0.215], ["Ga", 0.3333, 0.6667, 0.215], ["Ga", 0.3333, 0.1667, 0.215], ["Ga", 0.5, 0.5, 0.215], ["Ga", 0.6667, 0.8333, 0.215], ["Ga", 0.5, 0.0, 0.215], ["Ga", 0.6667, 0.3333, 0.215], ["Ga", 0.8333, 0.6667, 0.215], ["Ga", 0.8333, 0.1667, 0.215], ["N", 0.1667, 0.6667, 0.2283], ["N", 0.3333, 1.0, 0.2283], ["N", 0.1667, 0.1667, 0.2283], ["N", 0.3333, 0.5, 0.2283], ["N", 0.5, 0.8333, 0.2283], ["N", 0.5, 0.3333, 0.2283], ["N", 0.6667, 0.6667, 0.2283], ["N", 0.8333, 1.0, 0.2283], ["N", 0.6667, 0.1667, 0.2283], ["N", 0.8333, 0.5, 0.2283], ["N", 0.0, 0.8333, 0.2283], ["N", 1.0, 0.3333, 0.2283], ["H", 0.3333, 1.0, 0.2494], ["H", 0.1667, 0.1667, 0.2494], ["H", 0.3333, 0.5, 0.2494], ["H", 0.5, 0.8333, 0.2494], ["H", 0.6667, 0.6667, 0.2494], ["H", 0.6667, 0.1667, 0.2494], ["H", 0.8333, 0.5, 0.2494], ["H", 0.0, 0.8333, 0.2494], ["H", 1.0, 0.3333, 0.2494], ["O", 0.1572, 0.3354, 0.9589], ["O", 0.9622, 0.9619, 0.9623], ["La", 0.8798, 0.2726, 0.7668], ["Ga", 0.0986, 0.3644, 0.827], ["La", 0.4876, 0.717, 0.6493], ["La", 0.5747, 0.8942, 0.7602], ["O", 0.108, 0.5334, 0.8218], ["O", 0.4865, 0.6447, 0.776], ["La", 0.715, 0.4266, 0.8742], ["La", 0.2881, 0.1421, 0.7148], ["La", 0.4122, 0.0462, 0.6463], ["O", 0.3547, 0.8235, 0.6713], ["O", 0.6881, 0.2489, 0.9056], ["O", 0.1075, 0.8115, 0.8219], ["O", 0.8962, 0.2698, 0.7167], ["O", 0.7894, 0.6617, 0.8477], ["O", 0.2164, 0.5652, 0.9135], ["O", 0.7333, 0.536, 0.708], ["O", 0.1038, 0.8551, 0.9232], ["La", 0.5313, 0.5784, 0.8208], ["La", 0.4988, 0.0329, 0.8992], ["O", 0.2147, 0.8905, 0.7198], ["O", 0.327, 0.1678, 0.6191], ["Ga", 0.743, 0.7059, 0.6984], ["La", 0.6723, 0.7611, 0.8764], ["La", 0.1342, 0.6301, 0.6435], ["O", 0.8451, 0.0283, 0.6675], ["O", 0.4815, 0.4617, 0.963], ["O", 0.314, 0.1042, 0.798], ["O", 0.0316, 0.5792, 0.9617], ["O", 0.3446, 0.8409, 0.7805], ["O", 0.2814, 0.4089, 0.8167], ["La", 0.267, 0.6073, 0.8675], ["La", 0.2381, 0.7595, 0.9366], ["La", 0.8554, 0.6615, 0.9348], ["O", 0.1718, 0.842, 0.6222], ["O", 0.9784, 0.2137, 0.8065], ["O", 0.1303, 0.3813, 0.756], ["La", 0.7803, 0.1377, 0.6365], ["Ga", 0.348, 0.8395, 0.7097], ["O", 0.3185, 0.1478, 0.9627], ["O", 0.3425, 0.6724, 0.9644], ["O", 0.279, 0.8304, 0.876], ["O", 0.694, 0.3121, 0.7557], ["O", 0.9286, 0.5922, 0.8949], ["La", 0.8926, 0.869, 0.6434], ["La", 0.5369, 0.3011, 0.9405], ["O", 0.8046, 0.0509, 0.7544], ["O", 0.9326, 0.831, 0.6922], ["La", 0.7648, 0.9739, 0.9368], ["O", 0.8337, 0.1812, 0.9616], ["O", 0.5531, 0.8358, 0.9073], ["O", 0.4612, 0.7517, 0.8364], ["La", 0.9946, 0.6727, 0.7177], ["La", 0.5613, 0.2626, 0.7979], ["O", 0.0169, 0.0855, 0.6172], ["La", 0.2456, 0.2876, 0.6468], ["O", 0.8282, 0.6465, 0.621], ["O", 0.6505, 0.7762, 0.9627], ["O", 0.6719, 0.5287, 0.79], ["La", 0.0449, 0.8174, 0.8729], ["La", 0.3271, 0.2862, 0.8657], ["La", 0.1936, 0.2279, 0.7806], ["O", 0.9768, 0.1586, 0.9136], ["La", 0.1425, 0.0821, 0.931], ["O", 0.663, 0.6736, 0.6647], ["O", 0.1004, 0.0499, 0.7476], ["O", 0.6438, 0.5196, 0.911], ["La", 0.6728, 0.2394, 0.7104], ["La", 0.9062, 0.5938, 0.8106], ["O", 0.6471, 0.1604, 0.6663], ["O", 0.6195, 0.0692, 0.7966], ["O", 0.686, 0.774, 0.7266], ["O", 0.3854, 0.1911, 0.9019], ["La", 0.1438, 0.4339, 0.7067], ["O", 0.2904, 0.6692, 0.7274], ["O", 0.4791, 0.9954, 0.9561], ["O", 0.8114, 0.0047, 0.8634], ["O", 0.5449, 0.9991, 0.6174], ["O", 0.0338, 0.5514, 0.6866], ["O", 0.5128, 0.9951, 0.7226], ["O", 0.1118, 0.0621, 0.8747], ["La", 0.1719, 0.8973, 0.774], ["O", 0.3287, 0.6681, 0.6164], ["O", 0.5422, 0.0945, 0.8533], ["O", 0.9904, 0.43, 0.6176], ["O", 0.7846, 0.3596, 0.825], ["La", 0.9997, 0.3669, 0.9336], ["O", 0.3886, 0.3123, 0.7491], ["La", 0.6415, 0.4525, 0.6481], ["La", 0.4447, 0.5947, 0.9335], ["La", 0.585, 0.5343, 0.7486], ["O", 0.7316, 0.4341, 0.9664], ["O", 0.5178, 0.3685, 0.8385], ["La", 0.2491, 0.6011, 0.7778], ["O", 0.476, 0.4837, 0.6217], ["O", 0.8413, 0.8328, 0.9076], ["O", 0.4353, 0.2457, 0.6755], ["O", 0.0238, 0.6455, 0.7658], ["O", 0.4262, 0.5321, 0.8756], ["O", 0.0847, 0.3111, 0.8636], ["O", 0.6965, 0.8566, 0.6189], ["Ga", 0.985, 0.1227, 0.877], ["La", 0.3742, 0.9087, 0.8285], ["O", 0.2702, 0.4959, 0.6641], ["La", 0.7567, 0.1367, 0.8347], ["La", 0.9103, 0.0373, 0.7145], ["O", 0.6583, 0.3066, 0.6182], ["O", 0.1491, 0.2111, 0.6916]]}, "definitions": "The barrier for holes is the channel's valence edge less the insulator's, and that for electrons is the insulator's conduction edge less the channel's. By our own rule, the glass's valence edge passes over one filled level for every 20 anions, which in oxides usually puts it 0.2 to 0.7 eV under the highest, and with nitrogen can put it further. Its conduction edge passes over up to as many empty levels that are spread over fewer than ten atoms.", "run_times": ["r²SCAN and HSE06 on the channel's crystal (4 atoms): 11 s on 16 vCPUs (Intel Xeon).", "melt, quench and vibrations of the glass with PET-MAD, 6 runs (95 atoms): 1,772 to 2,278 s each on 4 vCPUs (AMD EPYC, Intel Xeon).", "r²SCAN relaxation of the glass in the DFT code, 6 runs (95 atoms): 140 to 1,035 s each on 16 vCPUs (AMD EPYC).", "levels of the glass in the DFT code, once with HSE06 and twice with dielectric-dependent PBE0, 6 runs (95 atoms): 300 to 562 s each on 16 vCPUs (AMD EPYC, Intel Xeon).", "melt and quench of the insulator on the channel with PET-MAD, 10 runs (277 atoms): 1,305 to 1,828 s each on 16 vCPUs (AMD EPYC).", "r²SCAN relaxation of the stack in the DFT code, 10 runs (367 atoms): 391 to 1,354 s each on 16 vCPUs (AMD EPYC, Intel Xeon)."]}